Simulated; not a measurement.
{"formula": "Gd3SbO3", "space_group": "C2/m", "property": "magnetic ground state among collinear orders", "method": {"name": "r²SCAN", "program": "dft", "known_error": "On compounds whose moments are Gd's in our tests, it told rightly whether a magnet has a net moment or is an antiferromagnet in 74 of 88, and gave a net moment to 14 of the 68 antiferromagnets. Its competing phases and elements may have used one too. Put on one zero, their energies agreed within 0.13 meV per atom in nine of ten, but about one magnetic run in fifty ended in another state."}, "notes": ["The moments are spins alone, and a site's is that within a sphere whose radius is about 0.4 of its atom's shortest bond.", "A label such as Gd1 counts that element's sites, in the structure's order.", "The values with spin–orbit coupling rest on a further run, with no atom moved and the spins started along c. All the others leave it out."], "caution": "Some of these results are doubtful; see the notes after them.", "structure": {"cell": {"a": 13.265, "b": 3.913, "c": 11.856, "beta": 118.58}, "sites": [["Gd", "4i", 0.1195, 0, 0.4423], ["Gd", "4i", 0.1286, 0, 0.8995], ["Gd", "4i", 0.3442, 0, 0.7932], ["Sb", "4i", 0.3796, 0, 0.3188], ["O", "4i", 0.0632, 0, 0.1969], ["O", "4i", 0.3105, 0, 0.5903], ["O", "4i", 0.338, 0, 0.9869]], "relaxed_in": "r²SCAN", "starting_structure": "a measured one from the Crystallography Open Database"}, "values": {"magnetic_order": "antiferromagnetic", "kind_of_order_is_decided_in_this_method": true, "net_moment_μB_per_formula_unit": 0.0, "site_moments_μB": {"Gd1": [6.86, -6.86], "Gd2": [6.83, -6.83], "Gd3": [6.83, -6.83]}, "with_spin_orbit": {"sizes_of_spin_moments_μB": {"Gd": 6.81}}, "without_it_on_the_same_k_points": {"sizes_of_spin_moments_μB": {"Gd": 6.84}}, "list_of_orders": [{"order": "the ground state's order (spins opposed in half of the Gd2–Gd2 pairs at 3.54 Å, all of the Gd2–Gd3 pairs at 3.64 Å, all of the Gd1–Gd2 pairs at 3.81 Å and none of the Gd3–Gd3 pairs at 4.66 Å)", "energy_meV_per_magnetic_atom": -8.8}, {"order": "spins opposed in half of the Gd2–Gd2 pairs at 3.54 Å, all of the Gd2–Gd3 pairs at 3.64 Å, all of the Gd1–Gd2 pairs at 3.81 Å and all of the Gd3–Gd3 pairs at 4.66 Å", "energy_meV_per_magnetic_atom": -8.8}, {"order": "spins opposed in half of the Gd2–Gd2 pairs at 3.54 Å, all of the Gd2–Gd3 pairs at 3.64 Å, none of the Gd1–Gd2 pairs at 3.81 Å and none of the Gd3–Gd3 pairs at 4.66 Å", "energy_meV_per_magnetic_atom": -6.5}, {"order": "spins opposed in all of the Gd2–Gd2 pairs at 3.54 Å, none of the Gd2–Gd3 pairs at 3.64 Å, all of the Gd1–Gd2 pairs at 3.81 Å and all of the Gd3–Gd3 pairs at 4.66 Å", "energy_meV_per_magnetic_atom": -5.4}, {"order": "parallel spins", "energy_meV_per_magnetic_atom": 0}]}, "ground_state": {"method": "r²SCAN", "program": "dft", "energy_above_hull_meV_per_atom": 13}, "notes_on_the_results": {"notes": ["By their coarse meshes of k-points, the list's energies can be several meV off.", "Spins are opposed in half of the Gd2–Gd2 pairs at 3.54 Å and in half of the Gd1–Gd3 pairs at 3.62 Å.", "This is the lowest state found from 41 collinear starts. The list's distances and energies, per Gd, are from rougher runs with fewer k-points, on the structure relaxed from parallel spins. With the full k-points, and relaxed only where that promised a gain, this state lies 8.7 meV per Gd below parallel spins. Relaxing this order promised next to no gain, so its structure is the one to which the parallel start relaxed. The list leaves out further states, from −6.5 up.", "At its size, the gap in r²SCAN is typically 20 to 40% too narrow, by our tests, and can be under half the real one."]}}